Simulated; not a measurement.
{"molecule": "HfMeF3", "what": "How trifluoro(methyl)hafnium ionises, takes up an electron and breaks into ions, in the gas", "formula": "CH3F3Hf", "ligands": {"Me": "methyl"}, "about": "Each species is calculated as one molecule in vacuum, in its lowest form found. Molecules are chosen to fill series, and some have never been made.", "series": ["The ions of MMeF3, in the gas", "The ions of HfF3X, in the gas", "The ions of HfMeX3, in the gas", "The ions of HfMe₄₋ₙFₙ, in the gas", "The ions of HfMeFₙ, in the gas", "Ions by the loss of Me from MMeF3, in the gas", "Ions by the loss of X from HfF3X, in the gas", "Ions by the loss of Me from HfMeX3, in the gas", "Ions by the loss of Me from HfMeFₙ, in the gas", "Ions by the loss of F from MMeF3, in the gas", "Ions by the loss of F from HfF3X, in the gas", "Ions by the loss of X from HfMeX3, in the gas", "Ions by the loss of F from HfMeFₙ, in the gas"], "method": {"program": "PySCF 2.15.1, with density fitting. Our own code converges most of its orbitals, by direct minimisation, moves the atoms, and does some of its sums in a faster order.", "structures": "Relaxed in ωB97X-D3(BJ) and def2-TZVP (def2-SVP on C and H past 12 atoms), with core potentials beyond Kr, and with diffuse s and p functions for an anion. Differences of its forces gave the harmonic vibrations. Hirshfeld's charges and spins rest on spherical, spin-restricted Hartree–Fock atoms in their ground configurations, with fractional fillings.", "search": "A neutral's shapes, conformers and spins were searched with the learned potential OrbMol-v2, and then with DFT. Each ion was relaxed in its likely spins, first in def2-SVP, from the neutral's structure, from forms that the potential proposed and, with up to 8 atoms, from stretched and bent ones. It's the lowest form that any start reached, even if its bonds changed. Other isomers weren't searched for, and may lie lower.", "energies": "Differences of single points on those structures, with all electrons and scalar relativity (X2C), in x2c-TZVPPall with diffuse s, p and d functions (on H, x2c-TZVPall with a diffuse s). Each electronic state is the lowest found in ωB97X-D3(BJ), and the other methods start from it. Open shells are unrestricted, and so is a singlet where that was found to lower it. The main method is ωB97M-V, whose VV10 term is added after convergence, and B2GP-PLYP is a double hybrid. Each species has the spin that is lowest in ωB97M-V, unless all three other functionals put another lower. PBE0, and r²SCAN more so, tend to spread a hole or an extra electron too widely, which makes such ions too stable. An anion counts only if it holds its electron, in ωB97M-V and at its own structure, since the energy of one that doesn't depends on the basis.", "CCSD(T)": "On BHandHLYP's determinant of the same state, in x2c-QZVPPall with diffuse s to f functions (on H, x2c-TZVPPall with diffuse s and p). The empty orbitals are cut to the natural ones with fillings over about 10⁻⁴, and MP2 adds the rest. The valence is correlated, with the outer core of groups 1 to 12 and the filled d shell of groups 13 and 14. It isn't extrapolated to a complete basis.", "shared_terms": "Every method's value includes the same spin–orbit shift, from two-component X2C with Boettger's screening, in a split-valence basis, with 30% exact and 70% non-collinear Slater exchange, whose spin part is scaled where a transition metal's spin would otherwise change. In tests that scaling itself lowered a state by up to 0.14 eV (2% of an ionisation energy), and which states had it isn't recorded. The shift can also miss much of a degenerate level's lowering, which matters most in small radicals of heavy metals. Adiabatic values and thresholds are for 0 K, with the same unscaled zero-point energies. Vertical ones have none. An affinity is positive where the anion lies below the neutral.", "neutrals_whose_search_was_refined_in_PBE0-D3(BJ)_in_dft": ["HfF3", "CH3"]}, "checks_against_measurements": ["On 24 measured vertical ionisation energies of transition metals' compounds (d⁰ and d¹⁰ halides and oxides, metallocenes and two carbonyls), ωB97M-V is off by a mean of 0.22 eV (2.3%), which passes the limit of 5% that was set beforehand, as do its trends. It had no case like this one, so this counts as unchecked.", "On 23 measured adiabatic ionisation energies of transition metals' compounds (small oxides, carbonyls, Cp compounds and three monofluorides), ωB97M-V is off by a mean of 0.22 eV (2.9%), which passes the limit of 5% that was set beforehand, as do its trends. It had no case like this one, so this counts as unchecked.", "On 36 measured adiabatic electron affinities of transition metals' compounds (mostly oxides and carbonyls, with only two halides), ωB97M-V is off by a mean of 0.20 eV (9.8%), which passes the limit of 12% that was set beforehand, as do its trends. It had no case like this one, so this counts as unchecked.", "On 14 measured vertical detachment energies (two thirds of them of metal halides' closed-shell anions), ωB97M-V is off by a mean of 0.13 eV (2.7%), but that is too few to judge. It gave no value for 1 more. Its mean signed error is -2.0%, and its largest is 0.22 eV. Its differences between related molecules are 17% off, and 5 of the 5 that are clearly not zero have the right sign. The other methods' mean errors are PBE0-D3(BJ) 11.1% on 14, r²SCAN-D4 15.0% on 14, B2GP-PLYP-D3(BJ) 5.4% on 14, CCSD(T) 1.2% on 14.", "On 16 measured thresholds of dissociative ionisation (of halomethanes, three hydrides and three carbonyls), ωB97M-V is off by a mean of 0.25 eV (2.1%), which passes the limit of 3% that was set beforehand, as do its trends. It had no case like this one, so this counts as unchecked.", "Vertical affinities and the other thresholds have no check of their own."], "check_of_the_search": "120 of these molecules, of up to 25 atoms, were drawn at random and calculated again from other starts, with twice the search. Of 63 main-group ones, 59 kept their ionisation energies and adiabatic affinity within 0.05 eV (about 0.5% of an ionisation energy), and in 1 a value changed by over 0.2 eV or only one search found the ion. Of 57 with a transition metal, 54 kept their ionisation energies and adiabatic affinity within 0.05 eV (about 0.5% of an ionisation energy), and in none a value changed by over 0.2 eV or only one search found the ion.", "check_in_a_second_code": "Psi4 1.11 repeated ωB97M-V's single points for 56 small molecules drawn at random, from its own first guess and with no search for the electronic state. Of 99 adiabatic ionisation energies and affinities, 88 agree within 0.02 eV (about 0.2% of an ionisation energy, or 1% of an affinity), and 9 differ by over 0.1 eV. In 8 of those Psi4's total energies are the higher, as they would be if it stopped in a higher state. The median difference is 0.3 meV. ", "ionisation": {"vertical_ionisation_energy": {"eV": {"ωB97M-V": 11.02, "PBE0-D3(BJ)": 10.9, "r²SCAN-D4": 10.75, "B2GP-PLYP-D3(BJ)": 10.91, "CCSD(T)": 10.96}, "agreement": "They agree on its sign, and span 0.27 eV (2% of ωB97M-V's).", "of_which_eV": {"spin–orbit": 0.0}}, "adiabatic_ionisation_energy": {"eV": {"ωB97M-V": 10.04, "PBE0-D3(BJ)": 9.93, "r²SCAN-D4": 9.82, "B2GP-PLYP-D3(BJ)": 9.95, "CCSD(T)": 10.0}, "agreement": "They agree on its sign, and span 0.22 eV (2% of ωB97M-V's).", "of_which_eV": {"zero-point": -0.05, "spin–orbit": 0.0}}, "the_ion's_relaxation_from_the_neutral's_structure_in_ωB97M-V_eV": -0.92, "the_orbital_that_is_emptied_in_ωB97M-V": {"percent_on": {"C 2p": 71, "Hf 5d": 12, "Hf 6s": 5, "H 1s": 4}, "rms_radius_Å": 1.3, "without_that_electron_it_is_a": "doublet"}}, "attachment": {"adiabatic_electron_affinity": {"eV": {"ωB97M-V": 0.07, "PBE0-D3(BJ)": 0.11, "r²SCAN-D4": 0.13, "B2GP-PLYP-D3(BJ)": 0.09, "CCSD(T)": 0.14}, "agreement": "They agree on its sign, and span 0.07 eV (100% of ωB97M-V's).", "of_which_eV": {"zero-point": 0.04, "spin–orbit": -0.04}}, "anion's_vertical_detachment_energy": {"eV": {"ωB97M-V": 1.48, "PBE0-D3(BJ)": 1.56, "r²SCAN-D4": 1.58, "B2GP-PLYP-D3(BJ)": 1.49, "CCSD(T)": 1.5}, "agreement": "They agree on its sign, and span 0.10 eV (7% of ωB97M-V's).", "of_which_eV": {"spin–orbit": 0.01}}, "the_extra_electron's_orbital_in_the_relaxed_anion_in_ωB97M-V": {"percent_on": {"Hf 5d": 48, "Hf 6s": 34, "beyond the free atoms' filled and partly filled shells": 11}, "rms_radius_Å": 2.0, "without_that_electron_it_is_a": "singlet"}, "notes": ["At the neutral's structure, HfMeF3⁻ isn't bound in these calculations, so no vertical affinity is given."]}, "breaking": {"a_threshold_is": "The least energy that an electron has to bring, for two parts at rest in their lowest forms. An ion can appear later than that, since no barrier or rate of breaking is calculated, and attachment happens only at the molecule's resonances, which aren't calculated either. A negative threshold means that the step gives out energy. To break a bond into neutrals or an ion pair, an electron usually has to excite the molecule first, which can take several eV more than the energy given. Only the breaks that are listed were calculated, and another, such as one within a ligand or the loss of H2 or HX, may need less.", "breaks": [{"parts": [{"species": "HfF3", "name": "hafnium trifluoride", "spins": {"HfF3": "doublet", "HfF3⁺": "singlet", "HfF3⁻": "singlet"}, "in_ωB97M-V_eV": {"adiabatic ionisation energy": 7.99, "adiabatic electron affinity": 1.24}}, {"species": "CH3", "name": "methyl radical", "spins": {"CH3": "doublet", "CH3⁺": "singlet", "CH3⁻": "singlet"}, "in_ωB97M-V_eV": {"adiabatic ionisation energy": 9.74, "adiabatic electron affinity": 0.05}}], "thresholds": [{"bond dissociation energy at 0 K": "HfMeF3 → HfF3 + CH3", "eV": {"ωB97M-V": 3.5, "PBE0-D3(BJ)": 3.37, "r²SCAN-D4": 3.24, "B2GP-PLYP-D3(BJ)": 3.4, "CCSD(T)": 3.41}, "agreement": "They agree on its sign, and span 0.26 eV (7% of ωB97M-V's).", "of_which_eV": {"zero-point": -0.15, "spin–orbit": 0.05}}, {"dissociative ionisation": "e⁻ + HfMeF3 → HfF3⁺ + CH3 + 2 e⁻", "eV": {"ωB97M-V": 11.5, "PBE0-D3(BJ)": 11.42, "r²SCAN-D4": 11.29, "B2GP-PLYP-D3(BJ)": 11.46, "CCSD(T)": 11.44}, "agreement": "They agree on its sign, and span 0.21 eV (2% of ωB97M-V's).", "of_which_eV": {"zero-point": -0.12, "spin–orbit": 0.01}, "dissociation_energy_of_HfMeF3⁺_into_these_in_ωB97M-V_eV": 1.45}, {"dissociative ionisation": "e⁻ + HfMeF3 → HfF3 + CH3⁺ + 2 e⁻", "eV": {"ωB97M-V": 13.24, "PBE0-D3(BJ)": 13.36, "r²SCAN-D4": 13.4, "B2GP-PLYP-D3(BJ)": 13.18, "CCSD(T)": 13.22}, "agreement": "They agree on its sign, and span 0.22 eV (2% of ωB97M-V's).", "of_which_eV": {"zero-point": -0.11, "spin–orbit": 0.05}, "dissociation_energy_of_HfMeF3⁺_into_these_in_ωB97M-V_eV": 3.2}, {"dissociative attachment": "e⁻ + HfMeF3 → HfF3⁻ + CH3", "eV": {"ωB97M-V": 2.26, "PBE0-D3(BJ)": 2.24, "r²SCAN-D4": 2.22, "B2GP-PLYP-D3(BJ)": 2.18, "CCSD(T)": 2.09}, "agreement": "They agree on its sign, and span 0.17 eV (8% of ωB97M-V's).", "of_which_eV": {"zero-point": -0.16, "spin–orbit": 0.05}, "dissociation_energy_of_HfMeF3⁻_into_these_in_ωB97M-V_eV": 2.33}, {"dissociative attachment": "e⁻ + HfMeF3 → HfF3 + CH3⁻", "eV": {"ωB97M-V": 3.45, "PBE0-D3(BJ)": 3.44, "r²SCAN-D4": 3.37, "B2GP-PLYP-D3(BJ)": 3.45, "CCSD(T)": 3.36}, "agreement": "They agree on its sign, and span 0.09 eV (3% of ωB97M-V's).", "of_which_eV": {"zero-point": -0.18, "spin–orbit": 0.05}, "dissociation_energy_of_HfMeF3⁻_into_these_in_ωB97M-V_eV": 3.52}, {"ion pair": "e⁻ + HfMeF3 → HfF3⁺ + CH3⁻ + e⁻", "eV": {"ωB97M-V": 11.44, "PBE0-D3(BJ)": 11.49, "r²SCAN-D4": 11.42, "B2GP-PLYP-D3(BJ)": 11.51, "CCSD(T)": 11.39}, "agreement": "They agree on its sign, and span 0.12 eV (1% of ωB97M-V's).", "of_which_eV": {"zero-point": -0.15, "spin–orbit": 0.01}}]}, {"parts": [{"species": "HfMeF2", "name": "difluoro(methyl)hafnium", "spins": {"HfMeF2": "doublet", "HfMeF2⁺": "singlet", "HfMeF2⁻": "singlet"}, "in_ωB97M-V_eV": {"adiabatic ionisation energy": 7.26, "adiabatic electron affinity": 0.9}}, {"species": "F", "name": "fluorine atom", "spins": {"F": "doublet", "F⁺": "triplet", "F⁻": "singlet"}, "in_ωB97M-V_eV": {"adiabatic ionisation energy": 17.43, "adiabatic electron affinity": 3.34}}], "thresholds": [{"bond dissociation energy at 0 K": "HfMeF3 → HfMeF2 + F", "eV": {"ωB97M-V": 7.13, "PBE0-D3(BJ)": 6.95, "r²SCAN-D4": 7.1, "B2GP-PLYP-D3(BJ)": 7.12, "CCSD(T)": 7.14}, "agreement": "They agree on its sign, and span 0.19 eV (3% of ωB97M-V's).", "of_which_eV": {"zero-point": -0.08, "spin–orbit": 0.04}}, {"dissociative ionisation": "e⁻ + HfMeF3 → HfMeF2⁺ + F + 2 e⁻", "eV": {"ωB97M-V": 14.39, "PBE0-D3(BJ)": 14.24, "r²SCAN-D4": 14.37, "B2GP-PLYP-D3(BJ)": 14.42, "CCSD(T)": 14.46}, "agreement": "They agree on its sign, and span 0.22 eV (2% of ωB97M-V's).", "of_which_eV": {"zero-point": -0.05, "spin–orbit": 0.0}, "dissociation_energy_of_HfMeF3⁺_into_these_in_ωB97M-V_eV": 4.35}, {"dissociative ionisation": "e⁻ + HfMeF3 → HfMeF2 + F⁺ + 2 e⁻", "eV": {"ωB97M-V": 24.56, "PBE0-D3(BJ)": 24.38, "r²SCAN-D4": 24.62, "B2GP-PLYP-D3(BJ)": 24.49, "CCSD(T)": 24.47}, "agreement": "They agree on its sign, and span 0.24 eV (1% of ωB97M-V's).", "of_which_eV": {"zero-point": -0.08, "spin–orbit": 0.04}, "dissociation_energy_of_HfMeF3⁺_into_these_in_ωB97M-V_eV": 14.52}, {"dissociative attachment": "e⁻ + HfMeF3 → HfMeF2⁻ + F", "eV": {"ωB97M-V": 6.23, "PBE0-D3(BJ)": 6.14, "r²SCAN-D4": 6.35, "B2GP-PLYP-D3(BJ)": 6.19, "CCSD(T)": 6.09}, "agreement": "They agree on its sign, and span 0.26 eV (4% of ωB97M-V's).", "of_which_eV": {"zero-point": -0.12, "spin–orbit": 0.04}, "dissociation_energy_of_HfMeF3⁻_into_these_in_ωB97M-V_eV": 6.3}, {"dissociative attachment": "e⁻ + HfMeF3 → HfMeF2 + F⁻", "eV": {"ωB97M-V": 3.79, "PBE0-D3(BJ)": 3.73, "r²SCAN-D4": 3.81, "B2GP-PLYP-D3(BJ)": 3.77, "CCSD(T)": 3.8}, "agreement": "They agree on its sign, and span 0.08 eV (2% of ωB97M-V's).", "of_which_eV": {"zero-point": -0.08, "spin–orbit": 0.04}, "dissociation_energy_of_HfMeF3⁻_into_these_in_ωB97M-V_eV": 3.87}, {"ion pair": "e⁻ + HfMeF3 → HfMeF2⁺ + F⁻ + e⁻", "eV": {"ωB97M-V": 11.06, "PBE0-D3(BJ)": 11.02, "r²SCAN-D4": 11.09, "B2GP-PLYP-D3(BJ)": 11.06, "CCSD(T)": 11.12}, "agreement": "They agree on its sign, and span 0.10 eV (1% of ωB97M-V's).", "of_which_eV": {"zero-point": -0.05, "spin–orbit": 0.0}}]}], "notes": ["In ωB97M-V the lowest dissociative ionisation here is e⁻ + HfMeF3 → HfF3⁺ + CH3 + 2 e⁻, at 11.50 eV. It's the lowest in the other methods too.", "In ωB97M-V the lowest dissociative attachment here is e⁻ + HfMeF3 → HfF3⁻ + CH3, at 2.26 eV. It's the lowest in the other methods too."]}, "structures": [{"species": "HfMeF3", "spin": "singlet", "starts_relaxed": {"by the learned potential": 16, "by DFT": 5}, "in_ωB97X-D3(BJ)": {"parts": [{"part": "Hf", "count": 1, "Hirshfeld_charge_e": 0.97}, {"part": "Me", "count": 1, "distances_Å": {"Hf–C": 2.202}, "Hirshfeld_charge_e": -0.16}, {"part": "F", "count": 3, "distances_Å": {"Hf–F": 1.908}, "Hirshfeld_charge_e": -0.27}], "angles_degrees": {"C–Hf–F": [106, 107], "F–Hf–F": [112]}, "zero_point_energy_eV": 1.101, "harmonic_wavenumbers_cm⁻¹": "70 139 142 155 159 162 525 538 542 647 648 656 1222 1438 1438 3038 3120 3122", "atoms_Å": "Hf 0.000 0.000 0.000; C 1.107 -1.387 -1.304; H 2.128 -1.035 -1.490; H 0.614 -1.501 -2.276; H 1.178 -2.383 -0.852; F -1.695 -0.809 0.336; F -0.159 1.645 -0.955; F 1.033 0.190 1.593"}}, {"species": "HfMeF3⁺", "spin": "doublet", "⟨S²⟩_in_ωB97M-V": 0.75, "starts_relaxed": {"by the learned potential": 20, "by DFT": 8}, "in_ωB97X-D3(BJ)": {"parts": [{"part": "Hf", "count": 1, "Hirshfeld_charge_e": 1.22, "Hirshfeld_spin": 0.21}, {"part": "Me", "count": 1, "distances_Å": {"Hf–C": 2.505}, "Hirshfeld_charge_e": 0.4, "Hirshfeld_spin": 0.78}, {"part": "F", "count": 3, "distances_Å": {"Hf–F": 1.864}, "Hirshfeld_charge_e": -0.2, "Hirshfeld_spin": 0.0}], "angles_degrees": {"C–Hf–F": [105, 106], "F–Hf–F": [113, 114]}, "zero_point_energy_eV": 1.049, "harmonic_wavenumbers_cm⁻¹": "64 78 87 118 172 174 264 269 290 706 707 723 1046 1386 1388 3036 3206 3211", "atoms_Å": "Hf 0.000 0.000 0.000; C 1.264 -1.582 -1.474; H 2.250 -1.136 -1.337; H 0.708 -1.361 -2.388; H 1.009 -2.480 -0.906; F -1.599 -0.868 0.408; F -0.233 1.539 -1.027; F 1.105 0.248 1.481"}}, {"species": "HfMeF3⁻", "spin": "doublet", "⟨S²⟩_in_ωB97M-V": 0.75, "starts_relaxed": {"by the learned potential": 20, "by DFT": 8}, "in_ωB97X-D3(BJ)": {"parts": [{"part": "Hf", "count": 1, "Hirshfeld_charge_e": 0.41, "Hirshfeld_spin": 0.88}, {"part": "Me", "count": 1, "distances_Å": {"Hf–C": 2.273}, "Hirshfeld_charge_e": -0.34, "Hirshfeld_spin": 0.05}, {"part": "F", "count": 2, "distances_Å": {"Hf–F": 1.985}, "Hirshfeld_charge_e": -0.36, "Hirshfeld_spin": 0.02}, {"part": "F", "count": 1, "distances_Å": {"Hf–F": 1.969}, "Hirshfeld_charge_e": -0.35, "Hirshfeld_spin": 0.02}], "angles_degrees": {"C–Hf–F": [91, 129], "F–Hf–F": [96, 163]}, "zero_point_energy_eV": 1.058, "harmonic_wavenumbers_cm⁻¹": "95 110 126 130 168 193 395 489 516 528 560 571 1152 1442 1448 2961 3068 3111", "atoms_Å": "Hf 0.000 0.000 0.000; C -0.430 -2.067 -0.842; H 0.224 -2.737 -0.252; H -0.155 -2.195 -1.894; H -1.458 -2.415 -0.696; F -1.205 -0.334 1.542; F -0.783 1.739 -0.492; F 1.609 0.175 -1.148"}}], "run_times": ["search over shapes, conformers and spins, with the learned potential OrbMol-v2, 2 runs (7 to 8 atoms): 11 to 27 s each on 4 vCPUs (AMD EPYC, Intel Xeon).", "ωB97X-D3(BJ) relaxations of a neutral species, with its vibrations, and its single points in four functionals and with spin–orbit coupling, and its ions at that structure, its Hartree–Fock orbitals and its dipole in small fields, in PySCF (8 atoms): 512 s on 8 vCPUs (AMD EPYC).", "CCSD(T) in a quadruple-zeta basis, in PySCF, 17 runs (4 to 8 atoms): 70 to 1,177 s each on 16 vCPUs (AMD EPYC, Intel Xeon).", "search over the ions' shapes, conformers and spins, with the learned potential OrbMol-v2, 4 runs (4 to 8 atoms): 23 to 29 s each on 4 vCPUs (AMD EPYC).", "ωB97X-D3(BJ) relaxations of a cation, with its vibrations, and its single points in four functionals and with spin–orbit coupling, in PySCF (8 atoms): 528 s on 8 vCPUs (AMD EPYC).", "ωB97X-D3(BJ) relaxations of an anion, with its vibrations, and its single points in four functionals and with spin–orbit coupling, in PySCF (8 atoms): 733 s on 8 vCPUs (AMD EPYC).", "ωB97X-D3(BJ) relaxations of a neutral species, with its vibrations, and its single points in four functionals and with spin–orbit coupling, and its ions at that structure, its Hartree–Fock orbitals and its dipole in small fields, in PySCF, 4 runs (1 to 7 atoms): 14 to 820 s each on 4 vCPUs (AMD EPYC).", "ωB97X-D3(BJ) relaxations of a cation, with its vibrations, and its single points in four functionals and with spin–orbit coupling, in PySCF, 4 runs (1 to 7 atoms): 10 to 441 s each on 4 vCPUs (AMD EPYC).", "ωB97X-D3(BJ) relaxations of an anion, with its vibrations, and its single points in four functionals and with spin–orbit coupling, in PySCF, 4 runs (1 to 7 atoms): 13 to 661 s each on 4 vCPUs (AMD EPYC).", "CCSD(T) in a quadruple-zeta basis, in PySCF, 6 runs (1 to 4 atoms): 7 to 14 s each on 4 vCPUs (AMD EPYC)."]}